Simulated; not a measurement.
{"fragment": "HI", "formula": "HI", "covered_by": "I*, 8 in the cell, or 6.4 a nm²", "face": "tetragonal WSi₂(112)", "about": "Part of a network of reactions for the thermal atomic layer deposition of WSi2 on itself. The slab was cut from the crystal at rev-vdW-DF2's lattice (a = 3.226, c = 7.858 Å), and is 8.4 Å thick, with its lowest 57% of atoms held and Si outermost. In rev-vdW-DF2 it had the lowest surface energy of 19 endings of 9 low-index faces that aren't polar, each in its smallest cell, at chemical potentials midway between those of the film's equilibria with its two neighbouring solids. In rev-vdW-DF2's tests of this slab with Cl, CO and an adatom, a finer k-mesh than the energies' moved an energy of adsorption by up to 0.005 eV (0.3%), a wider cell (where the site was the same) by 0.04 eV (2.4%), and more held layers by 0.09 eV (5.5%), where the percentages are of those energies' mean size. Its outer atoms shift off their symmetric places, in patterns that lie within 0.02 eV a cell of one another. The film is taken to be this form of the crystal, though it may grow in another, or be amorphous.", "method": "Plane-wave PAW DFT in our DFT code. rev-vdW-DF2 made the structures and vibrations, from starts that learned potentials proposed, and r²SCAN+rVV10, optB88-vdW and RPBE are single points on those structures. optB88-vdW is close kin to rev-vdW-DF2, so their agreement shows little. RPBE has no dispersion, so it binds large fragments too weakly, to the slab and to each other. A star marks what is adsorbed. Energies are electronic, with no zero-point energy unless they say so. PET-MAD ran with D3 dispersion. The slab is W24Si60, with its lowest 48 atoms held, in a cell of 1.24 nm² by 27.5 Å, with a dipole correction. Its k-mesh is 2×2 shifted for structures and 3×3 for energies, which are extrapolated from a Gaussian smearing of 0.2 eV. Each energy had a search for lower electronic states. rev-vdW-DF2's also tested for a magnet, and the other methods have spin only where it found one. In a bond or a structure the slab's atoms are marked (s) and the layer's (l), and z is from the slab's highest atom under the layer alone. Atoms count as bonded within 1.22 times the sum of their covalent radii plus 0.1 Å, and hollows of different stacking aren't told apart. Wavenumbers are with the slab held still, so by the reduced mass the stretch of a bond to one of its atoms is too low, by up to about half where that atom is much the lighter. The layer is held still too, so the stretch of a heavy atom's bond to one of its light atoms can be several times too low. The layer's copies are spectators, and whatever the equation names is added to them. Every structure has that same count, which stay whole on the slab but are arranged anew, and its energy is taken against the layer alone, as its own search arranged it, which needn't be the lowest way. What is added can squeeze the spectators into the rest of a small cell, which can cost more than on a wide face at this coverage. Only a metal atom that is added, bare or in a complex, may bond to spectators, and not if one of its ligands is their like. Any other bond to one counts as another species, and so as another step. Whether such a layer would form, or last at a process's temperature, isn't tested here.", "the_layer_alone_in_rev-vdW-DF2": {"copies_by_their_bonds": {"I to 1 Si": 6, "I to 1 Si and 1 W": 2}, "it_rebuilds_the_face": "It moves atoms of the slab by up to about 0.9 Å."}, "known_errors": ["Against 9 binding energies of H, O and small molecules on Ru, Rh and Ir, derived from measurements, the mean absolute error was 0.33 eV (29% of the mean size) in rev-vdW-DF2, 0.49 (43%) in r²SCAN+rVV10, 0.33 (29%) in optB88-vdW and 0.29 (25%) in RPBE. In rev-vdW-DF2, all of them were too strong. RPBE's error is mostly that of NH₃ and two alkanes, which it binds too weakly or not at all. In rev-vdW-DF2, 7 differences between them of over 0.2 eV (0.61 on average) were 25% off, and 100% had the right sign. So rev-vdW-DF2 missed our pass mark (0.2 eV and 25%, with differences under 50% off and 85% right in sign). Trends between faces are barely tested. No measured case had a halogen, a precursor or a large ligand, or was on Mo or a compound.", "That check is of clean faces. Among spectators only two values were checked, water's binding among O on Ru and CO's barrier to burning among O on Rh (with 0.44 of a layer, against the measured 0.5), and the mean absolute error was 0.18 eV (20% of the mean size) in rev-vdW-DF2, 0.33 (37%) in r²SCAN+rVV10, 0.18 (21%) in optB88-vdW and 0.27 (30%) in RPBE. These are too few for a pass.", "A lower arrangement may exist. A fragment that is no step's reactant has seldom had such a start.", "Of 161 random states and tops on covered faces, a search twice as long from another seed found one lower by over 0.1 eV for 29 (18%), by 1.12 eV at most, and only a higher one for 25. It found one for 1 of the 2 that had none.", "In 14 random cases with no spin in the narrower cells, VASP's r²SCAN+rVV10 gave the saddles' heights over their two ends within 0.008 eV of this program's on average (1.0% of their mean size), and 0.04 eV at worst."], "search": "The learned potential PET-MAD relaxed 124 starts, and then 64 changes to the lowest. Some were set aside, as it broke up (17 starts); a spectator rose out of contact with the slab (4 starts); it bonded to a spectator (4 starts); one of the slab's atoms left its site (3 starts). Another learned potential relaxed the lowest again. DFT relaxed 5 of the proposed structures.", "reaction": "HI(g) → HI*", "its_energy_eV": {"covered": {"rev-vdW-DF2": -0.28, "r²SCAN+rVV10": -0.31, "optB88-vdW": -0.34, "RPBE": 0.07, "range": "0.41 eV, 164% of their mean size (0.06 eV without RPBE)", "signs": "differ, but only by RPBE's"}, "clean": {"rev-vdW-DF2": -0.34, "r²SCAN+rVV10": -0.36, "optB88-vdW": -0.37, "RPBE": 0.03}}, "rise_from_the_clean_face_eV": {"rev-vdW-DF2": 0.06, "r²SCAN+rVV10": 0.05, "optB88-vdW": 0.02, "RPBE": 0.04, "range": "0.04 eV, of values near zero (0.04 eV without RPBE)", "signs": "too near zero to tell"}, "in_rev-vdW-DF2": {"bonded": "it lies clear of the slab", "bonded_on_the_clean_face": "no bond to the slab", "bonds_to_the_slab_Å": "none, and the nearest contact is 4.33 Å", "own_bonds_Å": {"I1–H2": 1.65}, "bader_charge_e": -0.03, "bader_charges_e": {"I1": 0.0, "H2": -0.03}, "work_function_eV": {"the_layer_alone": 5.05, "with_it": 5.19}, "wavenumbers_cm-1": "18 24 31 221 261 2035", "to_the_nearest_spectators_Å": ["H2–I(l) 2.75", "I1–I(l) 4.21", "I1–I(l) 4.31"], "structure_Å": "I1 0.00 0.00 5.00; H2 0.48 -1.06 3.83; I(l) 1.26 -3.26 2.38; I(l) -1.77 1.36 1.43; I(l) -2.54 -2.44 2.50"}, "doubts": ["Some of these results are doubtful; see the notes after them."], "notes_on_the_results": {"doubts": ["HI*, with the layer, moves an atom of the slab by about 0.94 Å, so it doesn't simply lie on the face as that was cut.", "In rev-vdW-DF2 4 of 5 starts of HI* on the clean face didn't stay as they were. The lowest of those became H* + I*, 1.79 eV below the given state, which may be short-lived."]}, "run_times": ["a search for a fragment's layers with the learned potential PET-MAD (102 atoms): 2,948 s on 16 vCPUs (AMD EPYC).", "anneals by molecular dynamics, and relaxations with a learned potential, and not DFT (92 atoms): 108 s on one shared H100.", "relaxations with a learned potential, and not DFT, 2 runs (92 to 94 atoms): 1 to 2 s each on one shared H100.", "rev-vdW-DF2 relaxation of a slab in our DFT code, 9 runs (92 to 94 atoms): 66 to 445 s each on 16 vCPUs (AMD EPYC, Intel Xeon).", "rev-vdW-DF2 single point on a slab in our DFT code, with a search for lower electronic states, 4 runs (92 to 94 atoms): 58 to 428 s each on 16 vCPUs (AMD EPYC, Intel Xeon).", "a search for a fragment's poses with the learned potential PET-MAD (86 atoms): 104 s on 16 vCPUs (AMD EPYC).", "a search for a fragment's poses among spectators with the learned potential PET-MAD (94 atoms): 618 s on 16 vCPUs (AMD EPYC).", "r²SCAN+rVV10 single point on a slab in our DFT code, with a search for lower electronic states, 2 runs (92 to 94 atoms): 183 to 200 s each on 16 vCPUs (Intel Xeon).", "optB88-vdW single point on a slab in our DFT code, with a search for lower electronic states, 2 runs (92 to 94 atoms): 59 to 156 s each on 16 vCPUs (AMD EPYC, Intel Xeon).", "RPBE single point on a slab in our DFT code, with a search for lower electronic states, 2 runs (92 to 94 atoms): 35 to 64 s each on 16 vCPUs (AMD EPYC).", "rev-vdW-DF2 force constants of an adsorbate by finite differences in our DFT code (94 atoms): 143 s on 16 vCPUs (AMD EPYC)."]}